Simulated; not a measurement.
{"material": "amorphous SiO₂/largely crystalline HfO₂ with an oxide layer of 75% Ta and 25% Gd", "family": "dipole layers between amorphous silica and largely crystalline hafnia", "design": {"dopant": "Gd", "codopant": "Ta", "share": 75}, "added_cations_1e14_per_cm2": {"Gd": 1.81, "Ta": 5.44}, "method": "Learned potentials made this structure. NEP89 quenched the two films, and PET-MAD relaxed them, and then, with every mass set to 25 u, melted the middle of the stack at 5000 K, held it at 3200 K for 4.5 ps, cooled it to 1400 K in 9 ps and then to 100 K, and relaxed it. r²SCAN in VASP at 420 eV (PAW, Γ point, dipole correction) then relaxed it for up to 12 steps, towards 0.12 eV/Å. Atoms tagged 0 stayed where the potentials put them, and those tagged 2 moved as one body. A threshold shift is the vacuum step of a blank, which is the same stack with a layer of HfO₂, less this stack's. The learned potential is poor for open 4f shells, so it melted Y in place of Gd, and only the DFT relaxation tells the two apart. There Gd is trivalent, with its 4f electrons held in the core, so their levels are left out of the gap. Our DFT code has no PAW file of Eu, Gd or Yb with 4f in the core, so VASP calculated these cells. The undoped ones are our DFT code's.", "check_against_measurements": "This method missed its check: for six elements, differences between mean shifts were 0.32 V off, where 0.25 was allowed and predicting no change gives 0.44. That supports a large change's direction, and not its size. The other quantities are unchecked. Measured with Gd alone, in other stacks: about −0.35 V from a cap of unknown dose, though +0.11 V without the gate's silicon overlayer (Caraveo-Frescas et al., Applied Physics Letters, 2012).", "limits": "There is no silicon channel, gate metal or fixed charge, and the layer was put at the interface by hand. The potentials have no explicit long-range electrostatics. PET-MAD's energies favour large dipoles more than r²SCAN's do, so it probably exaggerates differences between layers. The slab's free faces can set its gap. The melt's height is fixed by an assumed volume for each oxide, which the added thickness mostly repeats.", "note": "This is one small glass. Its step scatters from glass to glass by 0.6 to 1.2 V, depending on the layer, so only the mean of many is a prediction. A state's shares are of its weight inside VASP's PAW spheres, and another division would give other shares.", "zero_of_the_shifts": "The blank only adds HfO₂ to HfO₂, which should shift nothing, yet its vacuum step lies 0.26 ± 0.05 V from that of the stack with no layer, for an unknown cause. So the zero of these shifts is unsure by about that much, and those from the blank were mostly more negative than the measured ones. This layer's mean shift is negative from the blank and positive from the stack with no layer, so the calculation doesn't show which way it moves a threshold.", "threshold_shift_of_all_cells_V": {"mean": -0.2, "standard_error": 0.069, "cells": 125, "mean_from_the_stack_with_no_layer": 0.067}, "r2SCAN": {"vacuum_step_hafnia_less_silica_eV": -1.322, "slab_gap_eV": 3.897, "highest_filled_state_shares": {"O": 0.93, "Si": 0.0, "Hf": 0.07, "Ta": 0.01, "Gd": 0.0}, "lowest_empty_state_shares": {"O": 0.12, "Si": 0.0, "Hf": 0.08, "Ta": 0.78, "Gd": 0.02}, "threshold_shift_V": 0.232, "largest_force_left_eV_per_angstrom": 0.451, "dopants": {"Gd": {"effective_coordination_number": 5.7, "oxygen_bond_angstrom": 2.319, "share_of_its_oxygens_on_Si": 0.0, "share_of_its_oxygens_on_Hf": 0.67}, "Ta": {"effective_coordination_number": 4.63, "oxygen_bond_angstrom": 1.927, "share_of_its_oxygens_on_Si": 0.04, "share_of_its_oxygens_on_Hf": 0.61}}, "Si_O_Si_bridges": 47, "oxygens_on_one_Si": 2, "O_O_bonds": 0}, "structure_from_the_learned_potentials": {"cell_angstrom": [10.5, 10.5, 30.0], "elements": "O O O Si O O Si Si O O O O O O Si O O Si Si O O O Si O O Si Si Si Si O O O Si Si O O O O O O O O O Si O Si O O O O O O Si Si Si O Si O Si O Si O O Si O Si Si O O O O O O O Hf Hf O O O Hf O O O Hf O Hf Hf O O O O Hf O Hf O O Hf O Hf O Hf O O Hf O Hf O O O O O O Hf O O O O Hf Hf Hf O O O O O Hf O Hf O O O Hf Hf Hf O O Hf O Hf O O O O O Ta Ta O O O O O O O Ta O Ta O Gd O O Ta O O O O O O Ta Gd O", "tags": "01010100010011000111100111110000001010000111001100110011100000001111001121211112211112222111111121111222212212222111221122211112121121122122112111111111111111111111111111", "positions_angstrom": [[1.491, 1.993, 8.884], [3.138, 2.81, 10.807], [9.067, 2.102, 5.378], [4.752, 9.287, 11.752], [9.126, 8.83, 7.536], [2.626, 5.972, 12.032], [10.117, 4.784, 8.26], [3.852, 3.66, 6.547], [1.049, 8.034, 7.602], [4.894, 8.673, 10.255], [8.272, 7.332, 5.535], [5.706, 0.946, 8.105], [7.398, 2.173, 9.787], [0.297, 10.132, 9.091], [5.2, 6.271, 7.162], [8.322, 10.027, 5.34], [3.523, 3.583, 8.107], [0.703, 0.966, 9.878], [1.8, 5.034, 13.044], [0.41, 4.533, 12.397], [8.854, 8.96, 11.81], [2.605, 4.09, 5.635], [10.39, 8.672, 8.538], [1.716, 0.577, 11.118], [9.157, 6.313, 11.74], [8.455, 2.141, 11.027], [7.599, 9.945, 11.512], [9.668, 4.802, 11.414], [1.323, 4.971, 6.009], [8.034, 4.657, 5.732], [4.728, 7.453, 6.156], [4.507, 6.543, 8.609], [7.152, 0.854, 8.856], [3.943, 8.838, 6.452], [2.531, 7.665, 10.095], [4.949, 4.838, 6.457], [10.123, 4.728, 9.855], [9.481, 3.463, 7.556], [6.614, 1.457, 5.659], [8.233, 0.871, 7.637], [0.058, 4.29, 5.27], [7.347, 10.096, 9.888], [2.616, 3.737, 13.481], [3.885, 7.907, 9.245], [1.112, 4.947, 7.637], [1.286, 8.006, 5.99], [9.911, 1.699, 10.482], [3.692, 1.012, 9.407], [4.82, 10.1, 6.025], [6.773, 6.34, 7.423], [8.57, 3.627, 11.669], [10.043, 7.737, 9.788], [9.26, 3.594, 5.938], [5.319, 1.043, 6.515], [3.008, 2.498, 9.164], [2.068, 0.596, 14.56], [3.244, 1.144, 10.987], [9.29, 6.03, 7.62], [9.034, 8.709, 5.911], [0.013, 8.662, 5.262], [8.076, 6.075, 6.539], [2.578, 8.879, 5.601], [1.52, 6.485, 5.512], [8.101, 0.973, 6.014], [6.293, 9.324, 12.277], [2.369, 7.531, 11.7], [9.838, 7.752, 11.387], [0.821, 7.908, 12.092], [3.565, 8.89, 8.03], [4.25, 2.17, 6.119], [4.271, 0.345, 11.91], [7.946, 0.958, 12.042], [6.868, 5.408, 24.032], [1.919, 10.428, 17.189], [4.156, 5.645, 24.132], [4.613, 9.099, 20.433], [0.76, 6.677, 17.292], [0.021, 7.2, 20.931], [3.549, 8.405, 12.44], [4.273, 1.742, 24.171], [8.18, 0.293, 24.174], [2.524, 0.93, 20.846], [7.183, 1.307, 16.26], [9.418, 8.83, 20.407], [5.261, 3.509, 20.616], [6.938, 7.335, 23.346], [1.374, 3.601, 22.563], [5.235, 7.358, 24.565], [10.454, 3.525, 24.151], [8.558, 10.362, 19.379], [0.684, 1.754, 19.034], [6.683, 3.596, 18.996], [0.217, 10.376, 20.902], [1.647, 10.444, 19.249], [8.222, 1.371, 21.776], [6.08, 9.036, 18.906], [9.531, 9.115, 23.967], [2.448, 6.522, 21.087], [3.967, 5.309, 20.389], [8.503, 2.518, 18.582], [9.452, 1.499, 20.144], [7.997, 8.093, 24.738], [8.283, 6.218, 22.201], [9.146, 5.145, 23.726], [5.664, 1.992, 22.738], [2.394, 2.59, 15.013], [2.687, 2.152, 23.09], [4.867, 5.432, 22.317], [0.14, 2.101, 21.912], [2.302, 5.058, 23.569], [2.951, 0.034, 24.331], [8.456, 9.049, 22.257], [6.358, 3.914, 22.584], [2.468, 3.942, 16.484], [3.23, 9.288, 22.011], [2.514, 3.75, 20.727], [10.23, 6.805, 24.212], [4.146, 8.972, 23.801], [6.42, 7.074, 18.709], [4.206, 1.773, 20.081], [4.604, 3.692, 24.646], [5.464, 0.053, 24.292], [7.991, 3.332, 23.63], [3.76, 10.435, 18.976], [2.541, 8.206, 15.98], [9.112, 5.589, 20.412], [5.864, 3.56, 17.038], [9.358, 1.837, 23.508], [5.39, 5.239, 18.797], [0.179, 0.387, 24.119], [5.107, 7.127, 20.339], [1.707, 3.68, 18.5], [6.8, 0.152, 22.666], [1.356, 6.913, 19.299], [7.685, 7.665, 17.084], [2.85, 7.385, 24.027], [1.66, 0.256, 22.598], [2.823, 5.473, 18.633], [1.266, 6.862, 22.82], [5.771, 8.806, 22.398], [7.715, 4.099, 20.812], [10.423, 5.023, 22.116], [0.808, 8.831, 22.934], [5.484, 0.337, 20.969], [5.444, 1.695, 16.764], [9.295, 2.531, 16.695], [0.079, 8.937, 15.085], [1.559, 5.965, 14.377], [7.883, 5.281, 18.244], [8.147, 7.321, 19.824], [0.037, 3.666, 17.338], [0.295, 5.069, 19.453], [3.415, 2.543, 18.411], [0.719, 7.175, 15.559], [9.446, 6.483, 15.252], [0.725, 0.083, 15.741], [4.773, 7.37, 17.253], [7.566, 9.88, 17.439], [5.01, 10.211, 16.627], [9.553, 0.456, 16.772], [7.986, 5.802, 16.3], [4.29, 2.155, 15.36], [5.891, 1.686, 18.716], [8.367, 3.891, 15.825], [2.9, 8.313, 18.986], [0.387, 8.777, 18.949], [0.294, 2.045, 15.402], [3.713, 8.923, 17.257], [4.356, 5.156, 16.785], [6.322, 5.796, 15.626]]}, "structure_after_r2SCAN": {"cell_angstrom": [10.5, 10.5, 30.0], "elements": "O O O Si O O Si Si O O O O O O Si O O Si Si O O O Si O O Si Si Si Si O O O Si Si O O O O O O O O O Si O Si O O O O O O Si Si Si O Si O Si O Si O O Si O Si Si O O O O O O O Hf Hf O O O Hf O O O Hf O Hf Hf O O O O Hf O Hf O O Hf O Hf O Hf O O Hf O Hf O O O O O O Hf O O O O Hf Hf Hf O O O O O Hf O Hf O O O Hf Hf Hf O O Hf O Hf O O O O O Ta Ta O O O O O O O Ta O Ta O Gd O O Ta O O O O O O Ta Gd O", "tags": "01010100010011000111100111110000001010000111001100110011100000001111001121211112211112222111111121111222212212222111221122211112121121122122112111111111111111111111111111", "positions_angstrom": [[1.491, 1.993, 8.884], [3.116, 2.827, 10.837], [9.067, 2.102, 5.378], [4.731, 9.276, 11.773], [9.126, 8.83, 7.536], [2.613, 5.883, 12.345], [10.117, 4.784, 8.26], [3.852, 3.66, 6.547], [1.049, 8.034, 7.602], [4.835, 8.734, 10.245], [8.272, 7.332, 5.535], [5.706, 0.946, 8.105], [7.38, 2.165, 9.797], [0.308, 10.13, 9.078], [5.2, 6.271, 7.162], [8.322, 10.027, 5.34], [3.523, 3.583, 8.107], [0.695, 0.964, 9.87], [1.733, 4.841, 13.223], [0.412, 4.442, 12.389], [8.87, 8.926, 11.808], [2.605, 4.09, 5.635], [10.39, 8.672, 8.538], [1.706, 0.58, 11.116], [9.184, 6.279, 11.742], [8.447, 2.126, 11.028], [7.617, 9.917, 11.503], [9.682, 4.766, 11.413], [1.323, 4.971, 6.009], [8.034, 4.657, 5.732], [4.728, 7.453, 6.156], [4.507, 6.543, 8.609], [7.152, 0.854, 8.856], [3.943, 8.838, 6.452], [2.597, 7.469, 10.186], [4.949, 4.838, 6.457], [10.144, 4.706, 9.855], [9.481, 3.463, 7.556], [6.614, 1.457, 5.659], [8.233, 0.871, 7.637], [0.058, 4.29, 5.27], [7.365, 10.088, 9.879], [2.428, 3.473, 13.703], [3.862, 7.888, 9.259], [1.112, 4.947, 7.637], [1.286, 8.006, 5.99], [9.895, 1.69, 10.46], [3.714, 1.045, 9.445], [4.82, 10.1, 6.025], [6.773, 6.34, 7.423], [8.557, 3.615, 11.656], [10.074, 7.74, 9.798], [9.26, 3.594, 5.938], [5.319, 1.043, 6.515], [3.001, 2.518, 9.187], [1.902, 0.26, 14.865], [3.234, 1.159, 11.022], [9.29, 6.03, 7.62], [9.034, 8.709, 5.911], [0.013, 8.662, 5.262], [8.076, 6.075, 6.539], [2.578, 8.879, 5.601], [1.52, 6.485, 5.512], [8.101, 0.973, 6.014], [6.29, 9.314, 12.244], [2.402, 7.4, 11.805], [9.873, 7.718, 11.4], [0.85, 7.849, 12.11], [3.565, 8.89, 8.03], [4.25, 2.17, 6.119], [4.224, 0.329, 11.966], [7.966, 0.928, 12.038], [6.669, 4.909, 24.341], [1.703, 9.952, 17.518], [3.957, 5.146, 24.441], [4.406, 8.602, 20.783], [0.584, 6.195, 17.637], [-0.176, 6.707, 21.256], [3.591, 8.327, 12.468], [4.074, 1.244, 24.48], [7.981, -0.205, 24.483], [2.321, 0.447, 21.161], [6.923, 0.892, 16.532], [9.24, 8.339, 20.736], [5.06, 3.006, 20.935], [6.739, 6.837, 23.654], [1.175, 3.102, 22.872], [5.036, 6.859, 24.874], [10.255, 3.027, 24.46], [8.392, 9.87, 19.703], [0.474, 1.278, 19.37], [6.481, 3.115, 19.335], [0.017, 9.9, 21.226], [1.435, 9.976, 19.572], [8.026, 0.857, 22.099], [5.872, 8.561, 19.287], [9.332, 8.617, 24.276], [2.256, 6.027, 21.413], [3.777, 4.818, 20.716], [8.285, 2.034, 18.917], [9.251, 1.011, 20.473], [7.798, 7.595, 25.047], [8.084, 5.719, 22.51], [8.947, 4.646, 24.034], [5.464, 1.493, 23.047], [2.163, 2.275, 15.237], [2.488, 1.653, 23.398], [4.668, 4.933, 22.626], [-0.071, 1.627, 22.224], [2.103, 4.559, 23.878], [2.752, -0.464, 24.64], [8.256, 8.55, 22.565], [6.159, 3.415, 22.892], [2.211, 3.509, 16.774], [3.024, 8.808, 22.338], [2.318, 3.267, 21.043], [10.03, 6.306, 24.52], [3.947, 8.473, 24.11], [6.235, 6.6, 19.083], [4.012, 1.278, 20.387], [4.404, 3.194, 24.955], [5.265, -0.446, 24.6], [7.792, 2.833, 23.939], [3.547, 9.948, 19.312], [2.393, 7.684, 16.365], [8.926, 5.104, 20.745], [5.667, 3.114, 17.406], [9.159, 1.338, 23.817], [5.206, 4.769, 19.16], [-0.02, -0.111, 24.428], [4.902, 6.64, 20.685], [1.507, 3.212, 18.821], [6.601, -0.347, 22.974], [1.169, 6.424, 19.64], [7.474, 7.211, 17.46], [2.65, 6.887, 24.336], [1.461, -0.243, 22.907], [2.631, 4.99, 18.969], [1.067, 6.364, 23.129], [5.572, 8.308, 22.707], [7.526, 3.604, 21.137], [10.228, 4.53, 22.436], [0.609, 8.333, 23.243], [5.259, -0.15, 21.299], [5.194, 1.281, 17.059], [9.115, 2.106, 17.03], [-0.027, 8.516, 15.424], [1.368, 5.652, 14.593], [7.676, 4.812, 18.594], [7.975, 6.841, 20.163], [-0.156, 3.228, 17.716], [0.118, 4.595, 19.797], [3.205, 2.064, 18.717], [0.533, 6.733, 15.899], [9.25, 6.066, 15.604], [0.559, -0.292, 16.038], [4.624, 6.911, 17.638], [7.309, 9.475, 17.776], [4.812, 9.764, 16.979], [9.367, 0.056, 17.057], [7.788, 5.371, 16.655], [4.044, 1.814, 15.652], [5.679, 1.206, 19.02], [8.187, 3.469, 16.166], [2.719, 7.822, 19.345], [0.217, 8.29, 19.3], [0.12, 1.682, 15.708], [3.541, 8.456, 17.64], [4.157, 4.716, 17.108], [6.125, 5.348, 15.972]]}, "run_times": ["melt and quench of 2 cells with the learned potential PET-MAD, 64 runs (170 atoms): 2,797 to 6,468 s each on 4 vCPUs (AMD EPYC, Intel Xeon).", "r²SCAN relaxation in VASP, 127 runs (170 atoms): 1,144 to 11,300 s each on 16 vCPUs (AMD EPYC, Intel Xeon).", "HSE06 single point in VASP, 4 runs (170 atoms): 1,618 to 2,633 s each on 16 vCPUs (AMD EPYC)."]}